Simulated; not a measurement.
{"formula": "YNiGaAl3", "space_group": "Cmcm", "property": "electric field gradients and quadrupole couplings", "method": {"name": "r²SCAN", "program": "our DFT code", "known_error": "In our tests on 74 crystals, 83 quadrupole couplings of various elements lay typically 10% from the measured ones, and within 25% four times in five, though small ones can be far off."}, "notes": ["The gradients are for atoms at rest. Vzz is the tensor's principal value of largest size. A coupling is the size of eQVzz/h, for the isotope's tabulated quadrupole moment Q (Stone, IAEA, INDC(NDS)-0833, 2021). A site's number counts its element's sites in the structure's order.", "The gradient at Ni is less sure than the known error says. In our repeats of gradients over 0.3 × 10²¹ V/m² that passed our other checks, our DFT code's and VASP's sizes differed by over a quarter at 17 of 48 sites of Ni and 12 of 44 of Ir, against 4% of all others."], "caution": "Some of these results are doubtful; see the notes after them.", "values": {"sites": {"Y": {"Vzz_1e21_V_per_m2": 5.63, "asymmetry": 0.12}, "Ni": {"Vzz_1e21_V_per_m2": -2.17, "asymmetry": 0.82, "isotope": "61Ni", "quadrupole_coupling_size_MHz": 8.51, "highest_NQR_line_MHz": 4.7}, "Ga": {"Vzz_1e21_V_per_m2": 5.41, "asymmetry": 0.65, "isotope": "69Ga", "quadrupole_coupling_size_MHz": 22.4, "highest_NQR_line_MHz": 12.0}, "Al1": {"Vzz_1e21_V_per_m2": -3.91, "asymmetry": 0.07, "Vzz_axis": "along b (towards a neighbouring Ni)", "isotope": "27Al", "quadrupole_coupling_size_MHz": 13.9, "highest_NQR_line_MHz": 4.15}, "Al2": {"Vzz_1e21_V_per_m2": 2.52, "asymmetry": 0.54, "Vzz_axis": "along b", "isotope": "27Al", "quadrupole_coupling_size_MHz": 8.95, "highest_NQR_line_MHz": 2.55}}}, "structure": {"cell": {"a": 4.017, "b": 15.288, "c": 6.624}, "sites": [["Y", "4c", 0, 0.3843, 0.25], ["Ni", "4c", 0, 0.7269, 0.25], ["Ga", "4a", 0, 0, 0], ["Al", "4c", 0, 0.5774, 0.25], ["Al", "8f", 0, 0.1903, 0.0538]], "relaxed_in": "r²SCAN", "starting_structure": "a calculated one from the Open Quantum Materials Database"}, "ground_state": {"method": "r²SCAN", "program": "our DFT code", "energy_above_hull_meV_per_atom": 23, "magnetic_order": "none"}, "notes_on_the_results": {"notes": ["By Löwdin's projections, Al1's p orbital along the axis of Vzz holds 0.82 electrons, and the two across it 0.63 each on average; Al2's p orbital along the axis of Vzz holds 0.69 electrons, and the two across it 0.82 each on average. These counts move charge from anions to cations, so they compare only between sites with like neighbours, and to about 0.03 electron. In our tests an imbalance of under 0.2 electron followed the gradient poorly.", "At Y, Ni and Ga, a coarser mesh of k-points may change the gradient by up to a quarter, or by 0.04 × 10²¹ V/m² where it is small.", "Where the asymmetry is near 1, Vzz's sign and axis say little."]}, "run_times": {"this_property": ["Our DFT code, r²SCAN single point with electric field gradients, 2 runs (12 atoms): 10 s (480 k-points) and 19 s (1,080 k-points) on 16 vCPUs (AMD EPYC).", "Our DFT code, r²SCAN single point (12 atoms, 480 k-points): 16 s on 16 vCPUs (AMD EPYC).", "Together these used 12 vCPU-minutes."]}}